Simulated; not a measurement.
{"series": "Be on C in 4H-SiC", "what_changes": "the dopant's concentration, and with it the shape of its ordered array", "about": "These values are gathered from the members' own records, and the series may have further members that aren't given here. A pair of members is compared in the methods that have both. The methods disagree on it if two put it in opposite orders, each by more than any stated margin, and it's otherwise too close to tell if one is within that margin. Signs are counted likewise. A percentage is null where the mean size is within the margin. Agreement between methods doesn't show that they're right.", "quantities": [{"quantity": "free electrons for each dopant, with holes negative", "methods_and_checks": ["Plane-wave PAW calculations in VASP 6.6.1 (our patched build) of ordered supercells with the undoped lattice, on r²SCAN's structures (with rVV10 in a layered host), with no spin–orbit coupling. Our own script unfolds their bands onto the host's."], "members": [{"member": "1.56% of the C sites (7.6×10²⁰ cm⁻³)", "note": "It takes the site C 2a, beside 4 Si (quasi-cubic). Another site or form lies close, and the other methods might prefer it. In HSE06, r²SCAN, TASK and LAK it has a moment. In HSE06, r²SCAN, TASK and LAK a band edge isn't well defined.", "HSE06": 0.0, "r²SCAN": 0.0, "TASK": 0.0, "LAK": 0.0}, {"member": "2.78% of the C sites (1.3×10²¹ cm⁻³)", "note": "It takes the site C 2a, beside 4 Si (quasi-cubic). Another site or form lies close, and the other methods might prefer it. In HSE06, r²SCAN, TASK and LAK it has a moment. In HSE06, r²SCAN, TASK and LAK a band edge isn't well defined.", "HSE06": 0.0, "r²SCAN": 0.0, "TASK": 0.0, "LAK": 0.0}, {"member": "6.25% of the C sites (3.0×10²¹ cm⁻³)", "note": "It takes the site C 2a, beside 4 Si (quasi-cubic). Another site or form lies close, and the other methods might prefer it. In HSE06, r²SCAN, TASK and LAK a band edge isn't well defined.", "HSE06": 0.0, "r²SCAN": 0.0, "TASK": 0.0, "LAK": 0.0}], "agreement": {"margin": 0.15, "all methods": {"on_each_member's_sign": {"agree": 0, "disagree": 0, "too_close_to_tell": 3}, "on_each_pair's_order": {"agree": 0, "disagree": 0, "too_close_to_tell": 3}}, "r²SCAN against HSE06": {"on_each_member's_sign": {"agree": 0, "disagree": 0, "too_close_to_tell": 3}, "on_each_pair's_order": {"agree": 0, "disagree": 0, "too_close_to_tell": 3}, "mean_difference": 0.0, "mean_absolute_difference_as_percent_of_the_mean_size": null, "mean_absolute_difference_in_changes_between_members_as_percent_of_their_mean_size": null}, "TASK against HSE06": {"on_each_member's_sign": {"agree": 0, "disagree": 0, "too_close_to_tell": 3}, "on_each_pair's_order": {"agree": 0, "disagree": 0, "too_close_to_tell": 3}, "mean_difference": 0.0, "mean_absolute_difference_as_percent_of_the_mean_size": null, "mean_absolute_difference_in_changes_between_members_as_percent_of_their_mean_size": null}, "LAK against HSE06": {"on_each_member's_sign": {"agree": 0, "disagree": 0, "too_close_to_tell": 3}, "on_each_pair's_order": {"agree": 0, "disagree": 0, "too_close_to_tell": 3}, "mean_difference": 0.0, "mean_absolute_difference_as_percent_of_the_mean_size": null, "mean_absolute_difference_in_changes_between_members_as_percent_of_their_mean_size": null}}}, {"quantity": "the gap between the cell's own filled and empty bands, at the undoped lattice, in eV", "methods_and_checks": ["Plane-wave PAW calculations in VASP 6.6.1 (our patched build) of ordered supercells with the undoped lattice, on r²SCAN's structures (with rVV10 in a layered host), with no spin–orbit coupling. Our own script unfolds their bands onto the host's. It's over the k-points that were run, and counts the dopant's own bands. It's negative where they overlap, and isn't given where the carriers are clearly free or a band is partly filled."], "members": [{"member": "1.56% of the C sites (7.6×10²⁰ cm⁻³)", "note": "It takes the site C 2a, beside 4 Si (quasi-cubic). Another site or form lies close, and the other methods might prefer it. In HSE06, r²SCAN, TASK and LAK it has a moment. In HSE06, r²SCAN, TASK and LAK a band edge isn't well defined.", "HSE06": 0.775, "r²SCAN": 0.319, "TASK": 0.335, "LAK": 0.4}, {"member": "2.78% of the C sites (1.3×10²¹ cm⁻³)", "note": "It takes the site C 2a, beside 4 Si (quasi-cubic). Another site or form lies close, and the other methods might prefer it. In HSE06, r²SCAN, TASK and LAK it has a moment. In HSE06, r²SCAN, TASK and LAK a band edge isn't well defined.", "LAK": 0.031}, {"member": "6.25% of the C sites (3.0×10²¹ cm⁻³)", "note": "It takes the site C 2a, beside 4 Si (quasi-cubic). Another site or form lies close, and the other methods might prefer it. In HSE06, r²SCAN, TASK and LAK a band edge isn't well defined."}]}, {"quantity": "the lattice's mean linear strain over the dopants' density, in Å³", "methods_and_checks": ["r²SCAN in VASP 6.6.1 (our patched build): the stress of an ordered supercell, relaxed at the undoped lattice, over the host's stiffness. Against measured lattices, for 17 dopants in Si, Ge, diamond, GaAs, GaSb and two oxides, the median error in the strain over the dopants' density was 0.25 Å³, or 9%, with every sign right, which passed our check. In those oxides, Nb's in SrTiO₃ was 1% too large, and Sn's in In₂O₃ 37% too small. It has no layered host."], "members": [{"member": "1.56% of the C sites (7.6×10²⁰ cm⁻³)", "note": "It takes the site C 2a, beside 4 Si (quasi-cubic). Another site or form lies close, and the other methods might prefer it. In HSE06, r²SCAN, TASK and LAK it has a moment. In HSE06, r²SCAN, TASK and LAK a band edge isn't well defined.", "r²SCAN": 3.14}, {"member": "2.78% of the C sites (1.3×10²¹ cm⁻³)", "note": "It takes the site C 2a, beside 4 Si (quasi-cubic). Another site or form lies close, and the other methods might prefer it. In HSE06, r²SCAN, TASK and LAK it has a moment. In HSE06, r²SCAN, TASK and LAK a band edge isn't well defined.", "r²SCAN": 3.12}, {"member": "6.25% of the C sites (3.0×10²¹ cm⁻³)", "note": "It takes the site C 2a, beside 4 Si (quasi-cubic). Another site or form lies close, and the other methods might prefer it. In HSE06, r²SCAN, TASK and LAK a band edge isn't well defined.", "r²SCAN": 3.04}]}]}